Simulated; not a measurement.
{"formula": "SrCaSe2", "space_group": "P4/nmm", "property": "point defect", "of": {"defect": "La on Ca's site"}, "method": {"name": "r²SCAN+rVV10 supercell at one k-point, searched from several starting structures in PBEsol, corrected for its size, and set against HSE06's band edges", "program": "VASP 6.6.1, with our DFT code for the band edges and the permittivity, and pydefect 0.10.1 for the correction"}, "notes": ["Charges from +1 to −3 were calculated, in a supercell of 48 atoms whose images lie 9.6 Å apart. There, at one mean-value k-point, away from Γ, VASP relaxed 18 defect structures with PBEsol, and then, with r²SCAN+rVV10, the best at each charge that the defect held. A relaxation stops, often at its first step in the second functional, once it is predicted to gain under 4 meV more in the first or 8 meV in the second, and that gain is counted. One that runs out of steps may have up to 50 meV left. The size correction (after Kumagai and Oba) uses a static permittivity of 10.7 to 11.3 by axis.", "The remaining notes are on the crystal's structure and ground state.", "The gap in r²SCAN+rVV10 is typically 20 to 30% too narrow, by our tests."], "caution": "Some of these results are doubtful; see the notes after them.", "values": {"host_band_gap_eV": 2.99, "stable_charges": [1, 0], "further_charges_may_be_stable": true, "transition_levels": [{"charges": "+1/0", "above_valence_band_eV": 2.95, "below_conduction_band_eV": 0.04, "kind": "shallow donor"}], "formation_energy_with_fermi_level_at_valence_band_top_eV": {"+1": -2.33, "0": 0.62}, "formation_energy_with_fermi_level_in_mid_gap_eV": -0.84, "growth_for_these_energies": {"favours_the_defect": "most", "chemical_potentials_from_elements_at_0_K_eV": {"La": 0.0, "Ca": -0.12}, "in_equilibrium_with": ["the phases into which the crystal would decompose, in its place", "solid CaSe from the Materials Project", "solid LaSe from the Materials Project"]}}, "structure": {"origin_choice": 2, "cell": {"a": 4.31, "c": 12.135}, "sites": [["Sr", "2c", 0.25, 0.25, 0.1284], ["Ca", "2c", 0.25, 0.25, 0.6216], ["Se", "2c", 0.25, 0.25, 0.3809], ["Se", "2c", 0.25, 0.25, 0.8688]], "relaxed_in": "r²SCAN+rVV10", "starting_structure": "a calculated one from the Open Quantum Materials Database"}, "ground_state": {"method": "r²SCAN+rVV10", "program": "our DFT code", "energy_above_hull_meV_per_atom": 20, "magnetic_order": "none"}, "notes_on_the_results": {"notes": ["Aligned by the mean electrostatic potential, HSE06's valence-band top lies 0.30 eV below r²SCAN+rVV10's, and its conduction-band bottom 0.19 eV above r²SCAN+rVV10's, whose gap is 2.50 eV with the supercell's settings. Unless it is said below, a deep level stays put while those edges move, so its depth changes by that edge's shift.", "The level (+1/0) is shallow: no deeper state of its electron was found by a search that began in PBEsol, and a hydrogen-like model with a calculated band mass of 0.39 free-electron masses binds it by roughly 0.043 eV.", "At a charge of +1, it has 6 Se at 2.94 to 3.03 Å, where Ca had 6 Se at 2.92 to 3.05 Å.", "These energies put the crystal 20 meV per atom above its competing phases of other formulas, which is within the functional's error, so it is taken as level with them, which narrows the chemical potentials' range or fixes them.", "Where La has a partly filled d or f shell, its levels are less sure, since r²SCAN misplaces such a shell. At a charge of −1 the extra electrons spread widely from each of the search's usual starting structures that settled in PBEsol, whose conduction band lies too low. So four distorted starting structures were relaxed again at a k-point where that band lies 0.38 eV higher. None gave a settled structure with those electrons localised in the gap. A DX centre isn't ruled out.", "With the Fermi level at the valence-band top, the formation energy is 3.98 eV at a charge of −1 and 7.92 eV at −2. By these runs those charges are never stable, and in a larger cell the defect may not keep them.", "With the Fermi level less than 2.33 eV above the valence-band top its energy is below zero, so it would form until it had pushed the Fermi level back.", "Only the nearest neighbours are listed, so longer bonds may be left out. HSE06 often makes so wide a gap too narrow, by a few tenths of an eV or, in the widest, by over 2 eV, so levels may lie further from one edge or both than is given, and one just inside the true gap may be missed. The edges' error also passes into the formation energies of charged states, and of those with a shallow or localised carrier.", "The remaining notes are on the crystal's structure and ground state.", "Another structure of this formula, one from Alexandria in space group R-3m, lies 10 meV per atom below the crystal."], "on_the_method": {"known_error": "Twenty donors' levels were 0.15 eV from measured ones on average, but the seven deeper than 0.1 eV were 0.4 off and the worst 1.4; formation energies were 0.5 eV off for Schottky and Frenkel pairs, nearly all in halides, and a like calculation of neutral oxygen vacancies was 0.8 eV off."}}, "run_times": {"this_property": ["Our DFT code, r²SCAN single point, 2 runs (8 atoms): 6 s (50 k-points) and 8 s (243 k-points) on 4 vCPUs (AMD EPYC).", "Our DFT code, r²SCAN single point with band energies, 4 runs (8 atoms): from 6 s (50 k-points, bands at 5 k-points) to 13 s (50 k-points, bands at 40 k-points) on 4 vCPUs (AMD EPYC), summing to 35 s.", "Our DFT code, HSE06 single point with band energies (8 atoms, 50 k-points, bands at 2 k-points): 43 s on 16 vCPUs (AMD EPYC).", "Our DFT code, r²SCAN DFPT Γ-point phonons, permittivity and Born charges with their ground state (8 atoms, 100 k-points, further k-points of its own for the field's response): 31 s on 16 vCPUs (AMD EPYC).", "pydefect, finite-size charge corrections, 20 runs: 2 to 3 s each on 4 vCPUs, summing to 43 s.", "Its runs, timed or not, include those on the perfect crystal, and any on an element, but not those behind its hull of competing phases."]}}